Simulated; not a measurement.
{"formula": "BaPtGe", "space_group": "P2_13", "property": "optical response and colour of a metal", "method": {"name": "r²SCAN", "program": "dft", "known_error": "In our tests on 21 metals, its reflectance near 633 nm missed the measured one by 4 percentage points in the median, but by 19 to 28 in copper, TiN and AuAl₂, and in an earlier test by 38 in VN."}, "notes": ["The spectrum is that of independent particles, without local fields or spin–orbit coupling. The free electrons' damping isn't calculated, but taken as 0.1 eV. The transitions between bands are smeared by 0.1 eV, and their lifetimes, which would smooth peaks and dips, are left out.", "A reflectance is a flat surface's at normal incidence, and the colour is that of its mirror reflection in daylight. They and ε are means over polarisations. The film is free-standing and has that mean ε, and the sunlight is AM1.5G. The sphere is far smaller than the wavelength, and a value for a range is a mean over photon energy. The dip is the lowest clear local minimum from 390 to 750 nm, and its place is only rough.", "The lowest plasmon is taken as the first energy at which ε₁ rises through zero with an ε₂ under 2, or under 5 if that zero is sharp. The strongest peak of energy loss can lie far higher. Over 8 eV ε₁ often grazes zero, so the plasmon can be many eV wide, and another zero could have counted. Its energy hasn't been tested against measurement."], "structure": {"cell": {"a": 6.791}, "sites": [["Ba", "4a", 0.1123, 0.1123, 0.1123], ["Pt", "4a", 0.8412, 0.8412, 0.8412], ["Ge", "4a", 0.4073, 0.4073, 0.4073]], "relaxed_in": "r²SCAN", "starting_structure": "a measured one from the Crystallography Open Database"}, "values": {"unscreened_plasma_energy_of_free_electrons_eV": 2.43, "lowest_plasmon_eV": 10.74, "interband_onset_eV": null, "reflectance_percent": {"450 nm": 46, "550 nm": 45, "633 nm": 41, "650 nm": 41}, "permittivity_at_633_nm": {"ε1": 5.4, "ε2": 13}, "dip_in_reflectance": {"wavelength_nm": 640, "reflectance_percent": 41}, "interband_ε2": {"0.5 eV": 19, "0.75 eV": 20, "1 eV": 21, "1.25 eV": 22, "1.5 eV": 20, "2 eV": 13, "3 eV": 11, "5 eV": 5.7}, "colour_CIELAB": {"L*": 72, "a*": 0, "b*": -2, "C*": 2}, "sunlight_absorbed_by_an_opaque_piece_percent": 53, "daylight_through_a_10_nm_film_percent": 31, "absorption_of_a_small_sphere_in_water_um2_per_um3": {"400 to 700 nm": 17, "700 to 1350 nm": 6.2}, "mean_interband_ε2_from_800_to_2500_nm": 21}, "ground_state": {"method": "r²SCAN", "program": "dft", "energy_above_hull_meV_per_atom": 0, "magnetic_order": "none"}, "notes_on_the_results": {"notes": ["The mean ε₁ first rises through zero at 0.48 eV, but with an ε₂ of 25 that is too damped to count as a plasmon. The lowest zero that is sharp, or has little loss, is the plasmon at 10.74 eV.", "The mean ε₂ of the transitions between bands is already over 1 at 0.3 eV, the lowest energy that is looked at, so no onset is given. A clear window, in which it stays under 1 just above the plasmon, is looked for only where the plasmon lies under 5 eV.", "The absorption of a small sphere of it in water has no strong, clear peak between 0.5 and 5 eV, but rises to 78 μm² per μm³ by 5 eV. The sphere's plasmon needs ε₁ near −3.5 and a small ε₂."]}, "run_times": {"this_property": ["r²SCAN single point with independent-particle optics (12 atoms, 250 k-points, 127 empty bands): 57 min on 4 vCPUs (Intel Xeon)."]}}